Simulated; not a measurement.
{"formula": "V3O7", "space_group": "C2/c", "property": "surface energy and band edges", "of": {"face": "(1 0 1)", "termination": "half a plane of VO, with O at 0.16 Å beneath it as cut"}, "method": {"name": "r²SCAN+U (U = 1 eV on V) on a slab", "program": "dft"}, "notes": ["Those differ slightly, which adds to the error of any difference between the runs, and can by itself fail a check.", "The cut leaves half of one plane on each side, and a face that ends in a whole plane can have very different values.", "The cut breaks 10.9 V–O (1.57 to 2.02 Å) bonds per nm², for the two new faces together.", "In the slab, the orbitals that have a U started from the crystal's own filling. The free atoms were slightly shaken. The outer ions' other fillings weren't searched, and one may lie lower.", "The slab is bare and stoichiometric. A learned potential (PET-OMat) chose its cut and starting positions, from which r²SCAN+U relaxed it.", "The remaining notes are on the crystal's structure and ground state.", "r²SCAN+U can choose the wrong magnetic order, or give one to a crystal that really has none.", "A U can give moments to a compound with one d electron that really has none, as it does the metal SrVO₃, and VO₂, whose ions really pair."], "caution": "Some of these results are doubtful; see the notes after them.", "structure": {"cell": {"a": 22.075, "b": 3.654, "c": 18.294, "beta": 95.71}, "sites": [["V", "4e", 0, 0.1915, 0.25], ["V", "8f", 0.0315, 0.2514, 0.4445], ["V", "8f", 0.1614, 0.2544, 0.2542], ["V", "8f", 0.1702, 0.2454, 0.6241], ["V", "8f", 0.195, 0.186, 0.4404], ["O", "4e", 0, 0.7455, 0.25], ["O", "8f", 0.0026, 0.2481, 0.1405], ["O", "8f", 0.0238, 0.2501, 0.9744], ["O", "8f", 0.0891, 0.251, 0.2668], ["O", "8f", 0.1019, 0.2442, 0.5906], ["O", "8f", 0.1058, 0.2461, 0.4362], ["O", "8f", 0.1722, 0.2467, 0.7311], ["O", "8f", 0.183, 0.2536, 0.1529], ["O", "8f", 0.1929, 0.2603, 0.9396], ["O", "8f", 0.204, 0.2517, 0.3349], ["O", "8f", 0.2137, 0.2528, 0.5483]], "relaxed_in": "r²SCAN+U (U = 1 eV on V)", "starting_structure": "a calculated one from the Materials Project", "slab": {"atoms": 120, "thickness_A": 13.4, "surface_cell": {"a": 3.65, "b": 30.04, "gamma": 90.0}}}, "values": {"surface_energy_J_per_m2": null, "ionisation_energy_eV": null, "electron_affinity_eV": null}, "ground_state": {"method": "r²SCAN+U", "program": "dft", "energy_above_hull_meV_per_atom": 1, "magnetic_order": "ferromagnetic", "kind_of_order_is_decided_in_this_method": false}, "notes_on_the_results": {"notes": ["The slab, or the cell that it's set against, may not have kept the crystal's state of spins and orbitals. So its figures are unreliable, and none is given as a value.", "The remaining notes are on the crystal's structure and ground state.", "The magnetic order is undecided, since the lowest states are too close to rank with confidence.", "The gap depends on the order: in r²SCAN+U and on the same k-points, another state, with opposed spins and no net moment, has a gap that is 0.07 eV wider."], "on_the_method": {"known_error": "None applies, since it gives no value."}}, "run_times": {"this_property": ["The learned potential PET-OMat, first guess at the structure, which DFT may not use (60 atoms): 16 s on 4 vCPUs (Intel Xeon).", "The learned potential PET-OMat, screening and relaxations of candidate slabs, 5 runs: from 11 s (at most 96 atoms) to 35 min (at most 200 atoms, 12 faces) on 16 vCPUs (AMD EPYC), summing to 53 min.", "r²SCAN+U relaxation in a fixed cell, 9 runs (spin-polarised): from 3.0 min (60 atoms, 14 k-points, cell with vacuum, 7 steps) to 25 min (120 atoms, 7 k-points, cell with vacuum, 21 steps) on 16 vCPUs (AMD EPYC), summing to 95 min.", "r²SCAN+U relaxation in a fixed cell (120 atoms, 20 k-points, spin-polarised, cell with vacuum, 6 steps): 11 min on 32 vCPUs (AMD EPYC).", "r²SCAN+U single point, 12 runs (spin-polarised): from 33 s (60 atoms, 5 k-points, cell with vacuum) to 7.9 min (120 atoms, 24 k-points, cell with vacuum) on 16 vCPUs (AMD EPYC), summing to 37 min.", "r²SCAN+U single point, 3 runs (spin-polarised, cell with vacuum): from 5.9 min (120 atoms, 30 k-points) to 50 min (180 atoms, 30 k-points) on 32 vCPUs, summing to 65 min.", "r²SCAN+U single point with band energies, 4 runs (spin-polarised): from 22 s (60 atoms, 12 k-points, bands at 1 k-point) to 12 min (120 atoms, 24 k-points, bands at 26 k-points, cell with vacuum) on 16 vCPUs (AMD EPYC), summing to 20 min.", "HSE06 single point with band energies (60 atoms, 12 k-points, bands at 1 k-point, spin-polarised): 2.1 min on 32 vCPUs (AMD EPYC).", "HSE06 single point (60 atoms, 5 k-points, spin-polarised, cell with vacuum): 57 min on 16 vCPUs (AMD EPYC).", "r²SCAN+U single point, 2 runs (120 atoms, spin-polarised, cell with vacuum): 1.8 h (24 k-points) and 10 h (75 k-points) on 32 vCPUs.", "HSE06 single point, unfinished (60 atoms, 10 k-points, spin-polarised, cell with vacuum): 20 h on 16 vCPUs (AMD EPYC).", "Together these used 820 vCPU-hours.", "These runs were for 5 cuts of its faces together."]}}